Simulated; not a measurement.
{"formula": "NiIrSn4", "space_group": "P4/mmm", "property": "Bader charges", "method": {"name": "r²SCAN, with Bader's analysis of the density", "program": "our DFT code", "known_error": "In our tests on over 100 crystals, our DFT code's and VASP's mean charges of an element differed by 0.01 e in the median, and by about 0.3 e at most, in perchlorates, where our DFT code's match a calculation with all the electrons."}, "notes": ["A Bader charge is not an oxidation state: in a salt it's usually smaller, and in an alloy it also counts how the atoms share the space.", "Our own script averages the atoms' charges, and gives any maximum of the density on a bond between two like atoms of a non-metal or metalloid to those atoms.", "Electrons between the atoms, as in an electride, count as an atom's unless the density has a maximum there.", "The values leave out spin–orbit coupling.", "The remaining notes are on the crystal's structure and ground state.", "r²SCAN puts grey tin, the reference for Sn, about 0.1 eV per atom too far below white tin, the metal (against the real difference in Mehl et al., arXiv:2010.07168). So a metal's formation energy can be about 0.1 eV too high for each Sn atom, as our fit to measured intermetallics also finds, with a wide scatter. That changes its energy above the hull only where elemental Sn is a competing phase."], "values": {"mean_charges_e": {"Ni": -0.57, "Ir": -1.33, "Sn": 0.48}, "mean_basin_volumes_Å3": {"Ni": 15.7, "Ir": 23.8, "Sn": 21.2}}, "structure": {"cell": {"a": 4.459, "c": 6.257}, "sites": [["Ni", "1a", 0, 0, 0], ["Ir", "1d", 0.5, 0.5, 0.5], ["Sn", "4i", 0, 0.5, 0.2441]], "relaxed_in": "r²SCAN", "starting_structure": "a calculated one from the Alexandria database"}, "ground_state": {"method": "r²SCAN", "program": "our DFT code", "energy_above_hull_meV_per_atom": 1, "magnetic_order": "none"}, "run_times": {"this_property": ["Our DFT code, r²SCAN single point with Bader charges (6 atoms, 720 k-points): 20 s on 4 vCPUs (AMD EPYC)."]}}